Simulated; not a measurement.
{"series": "Ions by the loss of H from MH2F, in the gas", "what_changes": "the central atom, M", "about": "These values are gathered from the members' own records, and the series may have further members that aren't given here. A pair of members is compared in the methods that have both. The methods disagree on it if two put it in opposite orders, each by more than any stated margin, and it's otherwise too close to tell if one is within that margin. Signs are counted likewise. A percentage is null where the mean size is within the margin. Agreement between methods doesn't show that they're right.", "quantities": [{"quantity": "the threshold at 0 K of dissociative attachment, with the electron on what is lost, in eV", "methods_and_checks": ["A threshold is the least energy that an electron has to bring for the parts at rest, with no barrier or resonance calculated, and a negative one means that the step gives out energy. Single points in PySCF, in a triple-zeta basis with diffuse functions (quadruple zeta for CCSD(T)), on ωB97X-D3(BJ) structures, with a shared spin–orbit shift and, unless the value is vertical, zero-point energy. A member may never have been made. Each ion has the lowest form that any start reached. Other isomers weren't searched for, and may lie lower. Thresholds of attachment aren't checked against measurements."], "members": [{"member": "e⁻ + TiH2F → TiHF + H⁻", "note": "In ωB97M-V, TiH2F slid away from the electronic state that it started in.", "ωB97M-V": 1.91, "PBE0-D3(BJ)": 1.96, "r²SCAN-D4": 1.97, "B2GP-PLYP-D3(BJ)": 2.1, "CCSD(T)": 2.07}, {"member": "e⁻ + ZrH2F → ZrHF + H⁻", "ωB97M-V": 2.42, "PBE0-D3(BJ)": 2.43, "r²SCAN-D4": 2.37, "B2GP-PLYP-D3(BJ)": 2.61, "CCSD(T)": 2.48}, {"member": "e⁻ + HfH2F → HfHF + H⁻", "note": "HfH2F keeps 1 imaginary mode, of up to 115i cm⁻¹, which pushing the atoms that way didn't remove. In ωB97M-V, HfHF is a mixture of spins (⟨S²⟩ is 0.15, against 0.00 for a pure singlet), and no energy is corrected for that.", "ωB97M-V": 2.4, "PBE0-D3(BJ)": 2.58, "r²SCAN-D4": 2.57, "B2GP-PLYP-D3(BJ)": 2.69, "CCSD(T)": 2.4}, {"member": "e⁻ + TaH2F → TaHF + H⁻", "note": "The doublet of TaHF lies too close to its quartet to be sure of its spin.", "ωB97M-V": 2.59, "PBE0-D3(BJ)": 2.62, "r²SCAN-D4": 2.6, "B2GP-PLYP-D3(BJ)": 2.77, "CCSD(T)": 2.58}, {"member": "e⁻ + MoH2F → MoHF + H⁻", "ωB97M-V": 1.82, "PBE0-D3(BJ)": 1.89, "r²SCAN-D4": 1.89, "B2GP-PLYP-D3(BJ)": 2.0, "CCSD(T)": 1.84}, {"member": "e⁻ + WH2F → WHF + H⁻", "ωB97M-V": 2.31, "PBE0-D3(BJ)": 2.36, "r²SCAN-D4": 2.34, "B2GP-PLYP-D3(BJ)": 2.49, "CCSD(T)": 2.29}, {"member": "e⁻ + RuH2F → RuHF + H⁻", "note": "The methods disagree on the spin of RuH2F: in CCSD(T) the quartet, at the anion's structure, is 0.06 eV below the relaxed doublet that is given, in electronic energy. One start of RuH2F rearranged or fell apart, and ended 0.3 eV lower in the search's def2-SVP. The values are for the intact form. The triplet of RuHF lies too close to its quintet to be sure of its spin.", "ωB97M-V": 1.69, "PBE0-D3(BJ)": 1.68, "r²SCAN-D4": 1.79, "B2GP-PLYP-D3(BJ)": 1.75, "CCSD(T)": 1.57}, {"member": "e⁻ + CoH2F → CoHF + H⁻", "note": "The methods disagree on the spin of CoH2F: the quintet is lower in PBE0-D3(BJ), by up to 0.18 eV. The relaxed CoH2F is taken as the singlet in every method. CCSD(T) is unsure, since its triples move it by 0.66 eV for this value. Its own record has more doubts.", "ωB97M-V": -0.07, "PBE0-D3(BJ)": -0.16, "r²SCAN-D4": 0.42, "B2GP-PLYP-D3(BJ)": 0.19, "CCSD(T)": 0.21}, {"member": "e⁻ + RhH2F → RhHF + H⁻", "note": "One start of RhH2F rearranged or fell apart, and ended 0.2 eV lower in the search's def2-SVP. The values are for the intact form.", "ωB97M-V": 1.92, "PBE0-D3(BJ)": 2.06, "r²SCAN-D4": 2.18, "B2GP-PLYP-D3(BJ)": 2.21, "CCSD(T)": 2.11}, {"member": "e⁻ + IrH2F → IrHF + H⁻", "note": "The quartet of IrHF lies too close to its doublet to be sure of its spin.", "ωB97M-V": 2.33, "PBE0-D3(BJ)": 2.5, "r²SCAN-D4": 2.55, "B2GP-PLYP-D3(BJ)": 2.61, "CCSD(T)": 2.48}, {"member": "e⁻ + BH2F → BHF + H⁻", "ωB97M-V": 3.72, "PBE0-D3(BJ)": 3.69, "r²SCAN-D4": 3.55, "B2GP-PLYP-D3(BJ)": 3.88, "CCSD(T)": 3.73}, {"member": "e⁻ + AlH2F → AlHF + H⁻", "ωB97M-V": 2.87, "PBE0-D3(BJ)": 2.79, "r²SCAN-D4": 2.72, "B2GP-PLYP-D3(BJ)": 3.0, "CCSD(T)": 2.88}, {"member": "e⁻ + GaH2F → GaHF + H⁻", "ωB97M-V": 2.55, "PBE0-D3(BJ)": 2.6, "r²SCAN-D4": 2.53, "B2GP-PLYP-D3(BJ)": 2.76, "CCSD(T)": 2.65}, {"member": "e⁻ + InH2F → InHF + H⁻", "ωB97M-V": 2.2, "PBE0-D3(BJ)": 2.21, "r²SCAN-D4": 2.11, "B2GP-PLYP-D3(BJ)": 2.32, "CCSD(T)": 2.22}, {"member": "e⁻ + CH2F → CHF + H⁻", "ωB97M-V": 3.22, "PBE0-D3(BJ)": 3.66, "r²SCAN-D4": 3.57, "B2GP-PLYP-D3(BJ)": 3.6, "CCSD(T)": 3.27}, {"member": "e⁻ + SiH2F → SiHF + H⁻", "ωB97M-V": 1.55, "PBE0-D3(BJ)": 1.97, "r²SCAN-D4": 2.05, "B2GP-PLYP-D3(BJ)": 1.97, "CCSD(T)": 1.73}, {"member": "e⁻ + GeH2F → GeHF + H⁻", "ωB97M-V": 1.0, "PBE0-D3(BJ)": 1.28, "r²SCAN-D4": 1.31, "B2GP-PLYP-D3(BJ)": 1.3, "CCSD(T)": 1.12}, {"member": "e⁻ + SnH2F → SnHF + H⁻", "ωB97M-V": 0.77, "PBE0-D3(BJ)": 0.95, "r²SCAN-D4": 0.97, "B2GP-PLYP-D3(BJ)": 0.91, "CCSD(T)": 0.77}, {"member": "e⁻ + NH2F → NHF + H⁻", "ωB97M-V": 3.05, "PBE0-D3(BJ)": 3.07, "r²SCAN-D4": 2.92, "B2GP-PLYP-D3(BJ)": 3.22, "CCSD(T)": 3.1}, {"member": "e⁻ + PH2F → PHF + H⁻", "ωB97M-V": 2.56, "PBE0-D3(BJ)": 2.59, "r²SCAN-D4": 2.5, "B2GP-PLYP-D3(BJ)": 2.71, "CCSD(T)": 2.59}, {"member": "e⁻ + SbH2F → SbHF + H⁻", "ωB97M-V": 1.95, "PBE0-D3(BJ)": 2.07, "r²SCAN-D4": 1.99, "B2GP-PLYP-D3(BJ)": 2.14, "CCSD(T)": 2.02}], "agreement": {"margin": 0.05, "all methods": {"on_each_member's_sign": {"agree": 20, "disagree": 1}, "on_each_pair's_order": {"agree": 187, "disagree": 10, "too_close_to_tell": 13}}, "PBE0-D3(BJ) against ωB97M-V": {"on_each_member's_sign": {"agree": 21, "disagree": 0}, "on_each_pair's_order": {"agree": 194, "disagree": 3, "too_close_to_tell": 13}, "mean_difference": 0.0971, "mean_absolute_difference_as_percent_of_the_mean_size": 5.5, "mean_absolute_difference_in_changes_between_members_as_percent_of_their_mean_size": 16.3}, "r²SCAN-D4 against ωB97M-V": {"on_each_member's_sign": {"agree": 20, "disagree": 1}, "on_each_pair's_order": {"agree": 187, "disagree": 7, "too_close_to_tell": 16}, "mean_difference": 0.102, "mean_absolute_difference_as_percent_of_the_mean_size": 7.8, "mean_absolute_difference_in_changes_between_members_as_percent_of_their_mean_size": 24.0}, "B2GP-PLYP-D3(BJ) against ωB97M-V": {"on_each_member's_sign": {"agree": 20, "disagree": 1}, "on_each_pair's_order": {"agree": 198, "disagree": 1, "too_close_to_tell": 11}, "mean_difference": 0.213, "mean_absolute_difference_as_percent_of_the_mean_size": 10.0, "mean_absolute_difference_in_changes_between_members_as_percent_of_their_mean_size": 10.3}, "CCSD(T) against ωB97M-V": {"on_each_member's_sign": {"agree": 20, "disagree": 1}, "on_each_pair's_order": {"agree": 199, "disagree": 2, "too_close_to_tell": 9}, "mean_difference": 0.0643, "mean_absolute_difference_as_percent_of_the_mean_size": 3.7, "mean_absolute_difference_in_changes_between_members_as_percent_of_their_mean_size": 10.6}}}, {"quantity": "the threshold at 0 K of dissociative ionisation, in eV", "methods_and_checks": ["A threshold is the least energy that an electron has to bring for the parts at rest, with no barrier or resonance calculated, and a negative one means that the step gives out energy. Single points in PySCF, in a triple-zeta basis with diffuse functions (quadruple zeta for CCSD(T)), on ωB97X-D3(BJ) structures, with a shared spin–orbit shift and, unless the value is vertical, zero-point energy. A member may never have been made. Each ion has the lowest form that any start reached. Other isomers weren't searched for, and may lie lower. The check that follows covers only the members that are marked as within it. On 16 measured thresholds of dissociative ionisation (of halomethanes, three hydrides and three carbonyls), ωB97M-V is off by a mean of 0.25 eV (2.1%), which passes the limit of 3% that was set beforehand, as do its trends."], "members": [{"member": "e⁻ + TiH2F → TiHF⁺ + H + 2 e⁻", "note": "In ωB97M-V, TiH2F slid away from the electronic state that it started in.", "ωB97M-V": 10.28, "PBE0-D3(BJ)": 10.2, "r²SCAN-D4": 10.29, "B2GP-PLYP-D3(BJ)": 10.26, "CCSD(T)": 10.41}, {"member": "e⁻ + ZrH2F → ZrHF⁺ + H + 2 e⁻", "ωB97M-V": 10.12, "PBE0-D3(BJ)": 10.09, "r²SCAN-D4": 10.18, "B2GP-PLYP-D3(BJ)": 10.14, "CCSD(T)": 10.24}, {"member": "e⁻ + HfH2F → HfHF⁺ + H + 2 e⁻", "note": "HfH2F keeps 1 imaginary mode, of up to 115i cm⁻¹, which pushing the atoms that way didn't remove.", "ωB97M-V": 10.38, "PBE0-D3(BJ)": 10.28, "r²SCAN-D4": 10.36, "B2GP-PLYP-D3(BJ)": 10.29, "CCSD(T)": 10.37}, {"member": "e⁻ + TaH2F → TaHF⁺ + H + 2 e⁻", "ωB97M-V": 10.87, "PBE0-D3(BJ)": 10.8, "r²SCAN-D4": 10.84, "B2GP-PLYP-D3(BJ)": 10.77, "CCSD(T)": 10.86}, {"member": "e⁻ + MoH2F → MoHF⁺ + H + 2 e⁻", "ωB97M-V": 11.03, "PBE0-D3(BJ)": 11.05, "r²SCAN-D4": 11.27, "B2GP-PLYP-D3(BJ)": 11.02, "CCSD(T)": 11.15}, {"member": "e⁻ + WH2F → WHF⁺ + H + 2 e⁻", "ωB97M-V": 11.33, "PBE0-D3(BJ)": 11.29, "r²SCAN-D4": 11.35, "B2GP-PLYP-D3(BJ)": 11.24, "CCSD(T)": 11.31}, {"member": "e⁻ + RuH2F → RuHF⁺ + H + 2 e⁻", "note": "The methods disagree on the spin of RuH2F: in CCSD(T) the quartet, at the anion's structure, is 0.06 eV below the relaxed doublet that is given, in electronic energy. One start of RuH2F rearranged or fell apart, and ended 0.3 eV lower in the search's def2-SVP. The values are for the intact form.", "ωB97M-V": 11.34, "PBE0-D3(BJ)": 11.17, "r²SCAN-D4": 11.29, "B2GP-PLYP-D3(BJ)": 11.2, "CCSD(T)": 11.27}, {"member": "e⁻ + CoH2F → CoHF⁺ + H + 2 e⁻", "note": "The methods disagree on the spin of CoH2F: the quintet is lower in PBE0-D3(BJ), by up to 0.18 eV. The relaxed CoH2F is taken as the singlet in every method. One start of CoH2F rearranged or fell apart, and ended 1.8 eV lower in the search's def2-SVP. The values are for the intact form. Its own record has more doubts.", "ωB97M-V": 11.21, "PBE0-D3(BJ)": 10.88, "r²SCAN-D4": 11.25, "B2GP-PLYP-D3(BJ)": 11.42, "CCSD(T)": 11.34}, {"member": "e⁻ + IrH2F → IrHF⁺ + H + 2 e⁻", "ωB97M-V": 12.48, "PBE0-D3(BJ)": 12.42, "r²SCAN-D4": 12.53, "B2GP-PLYP-D3(BJ)": 12.53, "CCSD(T)": 12.6}, {"member": "e⁻ + BH2F → BHF⁺ + H + 2 e⁻", "ωB97M-V": 12.31, "PBE0-D3(BJ)": 12.37, "r²SCAN-D4": 12.39, "B2GP-PLYP-D3(BJ)": 12.31, "CCSD(T)": 12.36}, {"member": "e⁻ + AlH2F → AlHF⁺ + H + 2 e⁻", "ωB97M-V": 11.26, "PBE0-D3(BJ)": 11.24, "r²SCAN-D4": 11.31, "B2GP-PLYP-D3(BJ)": 11.23, "CCSD(T)": 11.31}, {"member": "e⁻ + GaH2F → GaHF⁺ + H + 2 e⁻", "ωB97M-V": 11.23, "PBE0-D3(BJ)": 11.17, "r²SCAN-D4": 11.29, "B2GP-PLYP-D3(BJ)": 11.18, "CCSD(T)": 11.3}, {"member": "e⁻ + InH2F → InHF⁺ + H + 2 e⁻", "ωB97M-V": 10.62, "PBE0-D3(BJ)": 10.51, "r²SCAN-D4": 10.59, "B2GP-PLYP-D3(BJ)": 10.53, "CCSD(T)": 10.63}, {"member": "e⁻ + SiH2F → SiHF⁺ + H + 2 e⁻", "ωB97M-V": 11.76, "PBE0-D3(BJ)": 11.88, "r²SCAN-D4": 11.94, "B2GP-PLYP-D3(BJ)": 11.8, "CCSD(T)": 11.94}, {"member": "e⁻ + GeH2F → GeHF⁺ + H + 2 e⁻", "ωB97M-V": 11.5, "PBE0-D3(BJ)": 11.52, "r²SCAN-D4": 11.6, "B2GP-PLYP-D3(BJ)": 11.49, "CCSD(T)": 11.65}, {"member": "e⁻ + SnH2F → SnHF⁺ + H + 2 e⁻", "ωB97M-V": 10.9, "PBE0-D3(BJ)": 10.81, "r²SCAN-D4": 10.87, "B2GP-PLYP-D3(BJ)": 10.77, "CCSD(T)": 10.93}, {"member": "e⁻ + NH2F → NHF⁺ + H + 2 e⁻", "note": "The methods disagree on the spin of NHF⁺: the triplet is lower in r²SCAN-D4, by up to 0.02 eV. The relaxed NHF⁺ is taken as the singlet in every method. In the reference determinant of CCSD(T), NHF⁺ is a mixture of spins (⟨S²⟩ is 0.50, against 0.00 for a pure singlet), which makes CCSD(T) less sure.", "ωB97M-V": 15.45, "PBE0-D3(BJ)": 15.39, "r²SCAN-D4": 15.36, "B2GP-PLYP-D3(BJ)": 15.53, "CCSD(T)": 15.54}, {"member": "e⁻ + PH2F → PHF⁺ + H + 2 e⁻", "ωB97M-V": 12.56, "PBE0-D3(BJ)": 12.7, "r²SCAN-D4": 12.79, "B2GP-PLYP-D3(BJ)": 12.58, "CCSD(T)": 12.64}, {"member": "e⁻ + SbH2F → SbHF⁺ + H + 2 e⁻", "ωB97M-V": 11.38, "PBE0-D3(BJ)": 11.38, "r²SCAN-D4": 11.47, "B2GP-PLYP-D3(BJ)": 11.29, "CCSD(T)": 11.36}], "agreement": {"margin": 0.05, "all methods": {"on_each_member's_sign": {"agree": 19, "disagree": 0}, "on_each_pair's_order": {"agree": 149, "disagree": 7, "too_close_to_tell": 15}}, "PBE0-D3(BJ) against ωB97M-V": {"on_each_member's_sign": {"agree": 19, "disagree": 0}, "on_each_pair's_order": {"agree": 159, "disagree": 2, "too_close_to_tell": 10}, "mean_difference": -0.0453, "mean_absolute_difference_as_percent_of_the_mean_size": 0.7, "mean_absolute_difference_in_changes_between_members_as_percent_of_their_mean_size": 9.6}, "r²SCAN-D4 against ωB97M-V": {"on_each_member's_sign": {"agree": 19, "disagree": 0}, "on_each_pair's_order": {"agree": 156, "disagree": 0, "too_close_to_tell": 15}, "mean_difference": 0.0505, "mean_absolute_difference_as_percent_of_the_mean_size": 0.7, "mean_absolute_difference_in_changes_between_members_as_percent_of_their_mean_size": 8.8}, "B2GP-PLYP-D3(BJ) against ωB97M-V": {"on_each_member's_sign": {"agree": 19, "disagree": 0}, "on_each_pair's_order": {"agree": 156, "disagree": 3, "too_close_to_tell": 12}, "mean_difference": -0.0226, "mean_absolute_difference_as_percent_of_the_mean_size": 0.6, "mean_absolute_difference_in_changes_between_members_as_percent_of_their_mean_size": 8.1}, "CCSD(T) against ωB97M-V": {"on_each_member's_sign": {"agree": 19, "disagree": 0}, "on_each_pair's_order": {"agree": 154, "disagree": 1, "too_close_to_tell": 16}, "mean_difference": 0.0632, "mean_absolute_difference_as_percent_of_the_mean_size": 0.7, "mean_absolute_difference_in_changes_between_members_as_percent_of_their_mean_size": 7.0}}}, {"quantity": "the threshold at 0 K of dissociative attachment, with the electron on what remains, in eV", "methods_and_checks": ["A threshold is the least energy that an electron has to bring for the parts at rest, with no barrier or resonance calculated, and a negative one means that the step gives out energy. Single points in PySCF, in a triple-zeta basis with diffuse functions (quadruple zeta for CCSD(T)), on ωB97X-D3(BJ) structures, with a shared spin–orbit shift and, unless the value is vertical, zero-point energy. A member may never have been made. Each ion has the lowest form that any start reached. Other isomers weren't searched for, and may lie lower. Thresholds of attachment aren't checked against measurements."], "members": [{"member": "e⁻ + TiH2F → TiHF⁻ + H", "note": "In ωB97M-V, TiH2F slid away from the electronic state that it started in. The quartet of TiHF⁻ lies too close to its doublet to be sure of its spin. Its own record has more doubts.", "ωB97M-V": 2.0, "PBE0-D3(BJ)": 1.89, "r²SCAN-D4": 1.99, "B2GP-PLYP-D3(BJ)": 2.05, "CCSD(T)": 2.04}, {"member": "e⁻ + ZrH2F → ZrHF⁻ + H", "note": "In the reference determinant of CCSD(T), ZrHF⁻ is a mixture of spins (⟨S²⟩ is 0.93, against 0.75 for a pure doublet), which makes CCSD(T) and B2GP-PLYP-D3(BJ) less sure.", "ωB97M-V": 2.35, "PBE0-D3(BJ)": 2.26, "r²SCAN-D4": 2.3, "B2GP-PLYP-D3(BJ)": 2.37, "CCSD(T)": 2.22}, {"member": "e⁻ + HfH2F → HfHF⁻ + H", "note": "HfH2F keeps 1 imaginary mode, of up to 115i cm⁻¹, which pushing the atoms that way didn't remove.", "ωB97M-V": 2.5, "PBE0-D3(BJ)": 2.45, "r²SCAN-D4": 2.55, "B2GP-PLYP-D3(BJ)": 2.51, "CCSD(T)": 2.39}, {"member": "e⁻ + TaH2F → TaHF⁻ + H", "note": "In the reference determinant of B2GP-PLYP-D3(BJ), TaHF⁻ is a mixture of spins (⟨S²⟩ is 2.18, against 2.00 for a pure triplet), which makes B2GP-PLYP-D3(BJ) less sure.", "ωB97M-V": 2.18, "PBE0-D3(BJ)": 2.26, "r²SCAN-D4": 2.41, "B2GP-PLYP-D3(BJ)": 2.21, "CCSD(T)": 2.09}, {"member": "e⁻ + MoH2F → MoHF⁻ + H", "ωB97M-V": 1.37, "PBE0-D3(BJ)": 1.21, "r²SCAN-D4": 1.34, "B2GP-PLYP-D3(BJ)": 1.28, "CCSD(T)": 1.22}, {"member": "e⁻ + WH2F → WHF⁻ + H", "note": "The methods disagree on the spin of WHF⁻: the sextet is lower in PBE0-D3(BJ) and r²SCAN-D4, by up to 0.13 eV. The relaxed WHF⁻ is taken as the quartet in every method.", "ωB97M-V": 1.82, "PBE0-D3(BJ)": 1.94, "r²SCAN-D4": 2.09, "B2GP-PLYP-D3(BJ)": 1.88, "CCSD(T)": 1.76}, {"member": "e⁻ + RuH2F → RuHF⁻ + H", "note": "The methods disagree on the spin of RuH2F: in CCSD(T) the quartet, at the anion's structure, is 0.06 eV below the relaxed doublet that is given, in electronic energy. One start of RuH2F rearranged or fell apart, and ended 0.3 eV lower in the search's def2-SVP. The values are for the intact form.", "ωB97M-V": 0.48, "PBE0-D3(BJ)": 0.51, "r²SCAN-D4": 0.69, "B2GP-PLYP-D3(BJ)": 0.33, "CCSD(T)": 0.38}, {"member": "e⁻ + CoH2F → CoHF⁻ + H", "note": "The methods disagree on the spin of CoH2F: the quintet is lower in PBE0-D3(BJ), by up to 0.18 eV. The relaxed CoH2F is taken as the singlet in every method. One start of CoH2F rearranged or fell apart, and ended 1.8 eV lower in the search's def2-SVP. The values are for the intact form. Its own record has more doubts.", "ωB97M-V": -0.95, "PBE0-D3(BJ)": -1.12, "r²SCAN-D4": -0.74, "B2GP-PLYP-D3(BJ)": -0.73, "CCSD(T)": -0.64}, {"member": "e⁻ + IrH2F → IrHF⁻ + H", "ωB97M-V": 0.52, "PBE0-D3(BJ)": 0.57, "r²SCAN-D4": 0.63, "B2GP-PLYP-D3(BJ)": 0.49, "CCSD(T)": 0.56}, {"member": "e⁻ + BH2F → BHF⁻ + H", "ωB97M-V": 4.1, "PBE0-D3(BJ)": 4.09, "r²SCAN-D4": 4.11, "B2GP-PLYP-D3(BJ)": 4.21, "CCSD(T)": 4.12}, {"member": "e⁻ + AlH2F → AlHF⁻ + H", "ωB97M-V": 2.26, "PBE0-D3(BJ)": 2.14, "r²SCAN-D4": 2.26, "B2GP-PLYP-D3(BJ)": 2.31, "CCSD(T)": 2.26}, {"member": "e⁻ + GaH2F → GaHF⁻ + H", "ωB97M-V": 1.58, "PBE0-D3(BJ)": 1.55, "r²SCAN-D4": 1.61, "B2GP-PLYP-D3(BJ)": 1.63, "CCSD(T)": 1.65}, {"member": "e⁻ + InH2F → InHF⁻ + H", "ωB97M-V": 0.97, "PBE0-D3(BJ)": 0.88, "r²SCAN-D4": 0.92, "B2GP-PLYP-D3(BJ)": 0.86, "CCSD(T)": 0.91}, {"member": "e⁻ + SiH2F → SiHF⁻ + H", "ωB97M-V": 1.69, "PBE0-D3(BJ)": 1.68, "r²SCAN-D4": 1.76, "B2GP-PLYP-D3(BJ)": 1.8, "CCSD(T)": 1.77}, {"member": "e⁻ + GeH2F → GeHF⁻ + H", "ωB97M-V": 0.88, "PBE0-D3(BJ)": 0.84, "r²SCAN-D4": 0.88, "B2GP-PLYP-D3(BJ)": 0.91, "CCSD(T)": 0.93}, {"member": "e⁻ + SnH2F → SnHF⁻ + H", "ωB97M-V": 0.41, "PBE0-D3(BJ)": 0.33, "r²SCAN-D4": 0.37, "B2GP-PLYP-D3(BJ)": 0.31, "CCSD(T)": 0.36}, {"member": "e⁻ + NH2F → NHF⁻ (as loosely held pieces) + H", "note": "NHF⁻ has 1 stretched or broken N–F bond (2.61 Å). Without the long bond, its pieces are NH (Hirshfeld charge -0.30) and F (Hirshfeld charge -0.70). So this value isn't comparable with an intact ion's.", "ωB97M-V": 2.62, "PBE0-D3(BJ)": 2.53, "r²SCAN-D4": 2.46, "B2GP-PLYP-D3(BJ)": 2.39, "CCSD(T)": 2.52}, {"member": "e⁻ + PH2F → PHF⁻ + H", "ωB97M-V": 2.28, "PBE0-D3(BJ)": 2.24, "r²SCAN-D4": 2.27, "B2GP-PLYP-D3(BJ)": 2.3, "CCSD(T)": 2.29}, {"member": "e⁻ + SbH2F → SbHF⁻ + H", "ωB97M-V": 1.33, "PBE0-D3(BJ)": 1.3, "r²SCAN-D4": 1.37, "B2GP-PLYP-D3(BJ)": 1.33, "CCSD(T)": 1.35}], "agreement": {"margin": 0.05, "all methods": {"on_each_member's_sign": {"agree": 19, "disagree": 0}, "on_each_pair's_order": {"agree": 155, "disagree": 7, "too_close_to_tell": 9}}, "PBE0-D3(BJ) against ωB97M-V": {"on_each_member's_sign": {"agree": 19, "disagree": 0}, "on_each_pair's_order": {"agree": 162, "disagree": 1, "too_close_to_tell": 8}, "mean_difference": -0.0442, "mean_absolute_difference_as_percent_of_the_mean_size": 4.3, "mean_absolute_difference_in_changes_between_members_as_percent_of_their_mean_size": 7.2}, "r²SCAN-D4 against ωB97M-V": {"on_each_member's_sign": {"agree": 19, "disagree": 0}, "on_each_pair's_order": {"agree": 159, "disagree": 5, "too_close_to_tell": 7}, "mean_difference": 0.0463, "mean_absolute_difference_as_percent_of_the_mean_size": 4.9, "mean_absolute_difference_in_changes_between_members_as_percent_of_their_mean_size": 10.3}, "B2GP-PLYP-D3(BJ) against ωB97M-V": {"on_each_member's_sign": {"agree": 19, "disagree": 0}, "on_each_pair's_order": {"agree": 164, "disagree": 1, "too_close_to_tell": 6}, "mean_difference": 0.00263, "mean_absolute_difference_as_percent_of_the_mean_size": 4.6, "mean_absolute_difference_in_changes_between_members_as_percent_of_their_mean_size": 9.4}, "CCSD(T) against ωB97M-V": {"on_each_member's_sign": {"agree": 19, "disagree": 0}, "on_each_pair's_order": {"agree": 162, "disagree": 1, "too_close_to_tell": 8}, "mean_difference": -0.0111, "mean_absolute_difference_as_percent_of_the_mean_size": 4.6, "mean_absolute_difference_in_changes_between_members_as_percent_of_their_mean_size": 9.2}}}]}